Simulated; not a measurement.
{"formula": "V5Si3", "space_group": "P6_3/mcm", "property": "dilute substitutional solute", "of": {"solute": "Hf"}, "method": {"name": "r²SCAN supercell, relaxed in a fixed cell and corrected for its strain", "program": "dft", "known_error": "In pure non-magnetic metals, plain r²SCAN missed 22 measured heats of solution by 0.13 eV on average and up to 0.5, 32 changes of volume by 0.6 Å³ and up to 3.8, with transition metals' the worst, and 18 bindings with a vacancy by 0.07 eV and up to 0.2, and all three heats at saturation were 0.3 to 0.7 eV too high; no compound was checked; no magnet was checked in this functional."}, "notes": ["One atom of Hf took the place of one of V or Si in a ferrimagnetic supercell of 96 atoms that repeats every 9.6 Å, and the atoms were relaxed in the fixed cell. Each of three unlike sites was calculated.", "An element's sites are numbered in the order in which the structure lists them.", "The remaining notes are on the crystal's structure and ground state.", "A real form can lie above another if it is made at high pressure or temperature. DFT can also misrank two forms, as r²SCAN puts rutile above anatase, and hcp Co above bcc.", "r²SCAN can give a metal moments that are too large, or that the real one lacks, and can choose the wrong order."], "caution": "Some of these results are doubtful; see the notes after them.", "values": {"replaces": "V", "site": ["V", "6g", 0.2463, 0, 0.25], "heat_of_solution_from_its_element_eV": -0.98, "chemical_potential_of_the_replaced_atom_for_that_heat_from_its_element_eV": -0.6, "heat_of_solution_at_saturation_eV": 0.45, "change_of_volume_Å3_per_solute_atom": 6.8}, "structure": {"cell": {"a": 7.106, "c": 4.802}, "sites": [["V", "4d", "1/3", "2/3", 0], ["V", "6g", 0.2463, 0, 0.25], ["Si", "6g", 0.6047, 0, 0.25]], "relaxed_in": "r²SCAN", "starting_structure": "a calculated one from the Materials Project"}, "ground_state": {"method": "r²SCAN", "program": "dft", "energy_above_hull_meV_per_atom": 45, "magnetic_order": "ferrimagnetic", "kind_of_order_is_decided_in_this_method": false}, "notes_on_the_results": {"notes": ["Its heat of solution on V2 is −0.98 eV, counted from hcp Hf (space group P6_3/mmc), so dissolving it gives off heat. That is for the growth of the host that favours the solute most, with a chemical potential, counted from the element at 0 K, of −0.60 eV for V, in equilibrium with solid V₆Si₅ from the Materials Project. The heat would be 0.88 eV on V1 and 2.92 eV on Si, in the growth that favours each. So those differences needn't be site preferences. The Hf prefers the site of V2 to that of Si by 4.28 eV where the host is grown poorest in V, and the site of V2 to that of Si by 3.67 eV where it is poorest in Si. At saturation the heat on V2 is 0.45 eV, with chemical potentials, counted from the elements at 0 K, of −1.21 eV for Hf and −0.37 eV for V, in equilibrium with solid V₃Si from the Materials Project and solid Hf₂V₃Si₄ from Alexandria. That heat depends on how stable solid Hf₂V₃Si₄ really is, for which only a predicted structure was used. The higher the heat at saturation, the less dissolves.", "With the Hf on V2, relaxing moves the nearest atoms: 5 Si by between 0.01 Å inwards and 0.12 Å outwards. The Hf ends 0.22 Å off the site, and as nearest neighbours has 5 Si at 2.56 to 2.78 Å and 6 V at 2.91 to 2.96 Å. By the cell's stress and the host's bulk modulus, each atom of Hf would swell the crystal by 6.8 Å³, or 52% of a mean atom's volume. For the fixed cell's strain, 0.01 eV has been taken off its energy there. The Hf has next to no moment. It changes the crystal's net moment by −1.26 μB.", "On V1 the Hf would change the volume by +10.6 Å³, and has 2 V at 2.48 Å and 6 Si at 2.59 Å.", "With the Hf on Si, a check fails. It changes the moments of atoms over 5.1 Å away by up to 1.2 μB, so the supercell has left the crystal's magnetic state. That bears only on a much dearer site's figure.", "No site between the atoms was calculated. Each cell was relaxed again after the Hf had been pushed 0.3 Å off its place, so that no symmetry could hold it. That gained no more than 0.02 eV. A lower form may still have been missed. Zero-point motion and the entropy of vibrations are left out.", "The remaining notes are on the crystal's structure and ground state.", "The crystal lies 45 meV per atom above another structure of this formula, a measured one (COD 1539602) in space group I4/mcm.", "The magnetic order is undecided, since the lowest states are too close to rank with confidence."]}, "run_times": {"this_property": ["Choice of a supercell: 2 s on 16 vCPUs (AMD EPYC).", "r²SCAN single point (16 atoms, 900 k-points, spin-polarised): 22 s on 16 vCPUs (AMD EPYC).", "r²SCAN single point, 5 runs (spin-polarised): from 17 s (16 atoms, 900 k-points) to 11 min (96 atoms, 150 k-points) on 16 vCPUs (AMD EPYC), summing to 28 min.", "r²SCAN relaxation in a fixed cell, 9 runs (96 atoms, 3×3×3 k-mesh, spin-polarised): from 2.9 min (4 steps) to 13 min (6 steps) on 16 vCPUs (AMD EPYC), summing to 53 min.", "Together these used 22 vCPU-hours.", "Its runs, timed or not, include those on the perfect crystal, but not any shared ones behind its elements' energies and its competing phases."]}}